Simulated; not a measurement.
{"formula": "Pd2ZrAl", "space_group": "Fm-3m", "property": "optical response and colour of a metal", "method": {"name": "r²SCAN", "program": "dft", "known_error": "In our tests on 21 metals, its reflectance near 633 nm missed the measured one by 4 percentage points in the median, but by 19 to 28 in copper, TiN and AuAl₂, and in an earlier test by 38 in VN."}, "notes": ["The spectrum is that of independent particles, without local fields or spin–orbit coupling. The free electrons' damping isn't calculated, but taken as 0.1 eV. The transitions between bands are smeared by 0.1 eV, and their lifetimes, which would smooth peaks and dips, are left out.", "A reflectance is a flat surface's at normal incidence, and the colour is that of its mirror reflection in daylight. They and ε are means over polarisations. The film is free-standing and has that mean ε, and the sunlight is AM1.5G. The sphere is far smaller than the wavelength, and a value for a range is a mean over photon energy. The dip is the lowest clear local minimum from 390 to 750 nm, and its place is only rough.", "The lowest plasmon is taken as the first energy at which ε₁ rises through zero with an ε₂ under 2, or under 5 if that zero is sharp. The strongest peak of energy loss can lie far higher. Over 8 eV ε₁ often grazes zero, so the plasmon can be many eV wide, and another zero could have counted. Its energy hasn't been tested against measurement.", "The remaining notes are on the crystal's structure and ground state.", "A real form can lie above another if it is made at high pressure or temperature. DFT can also misrank two forms, as r²SCAN puts rutile above anatase, and hcp Co above bcc."], "caution": "The crystal's structure or ground state is in some doubt; see the notes after the results.", "structure": {"cell": {"a": 6.423}, "sites": [["Pd", "8c", 0.25, 0.25, 0.25], ["Zr", "4a", 0, 0, 0], ["Al", "4b", 0.5, 0.5, 0.5]], "relaxed_in": "r²SCAN", "starting_structure": "a calculated one from the Materials Project"}, "values": {"unscreened_plasma_energy_of_free_electrons_eV": 4.64, "lowest_plasmon_eV": 14.95, "interband_onset_eV": null, "reflectance_percent": {"450 nm": 35, "550 nm": 41, "633 nm": 38, "650 nm": 39}, "permittivity_at_633_nm": {"ε1": 1.8, "ε2": 9.3}, "dip_in_reflectance": {"wavelength_nm": 400, "reflectance_percent": 33}, "interband_ε2": {"0.5 eV": 40, "0.75 eV": 49, "1 eV": 33, "1.25 eV": 17, "1.5 eV": 11, "2 eV": 9.2, "3 eV": 9.0, "5 eV": 13}, "colour_CIELAB": {"L*": 69, "a*": -4, "b*": 5, "C*": 6}, "sunlight_absorbed_by_an_opaque_piece_percent": 46, "daylight_through_a_10_nm_film_percent": 38, "absorption_of_a_small_sphere_in_water_um2_per_um3": {"400 to 700 nm": 18, "700 to 1350 nm": 8.7}, "mean_interband_ε2_from_800_to_2500_nm": 30}, "ground_state": {"method": "r²SCAN", "program": "dft", "energy_above_hull_meV_per_atom": 27, "magnetic_order": "none"}, "notes_on_the_results": {"notes": ["The mean ε₁ first rises through zero at 1.86 eV, but with an ε₂ of 9.2 that is too damped to count as a plasmon. The lowest zero that is sharp, or has little loss, is the plasmon at 14.95 eV.", "Up to 8 eV, the mean ε₂ of the transitions between bands has local peaks of 12 at 2.3 eV, 16 at 3.8 eV and 13 at 4.9 eV. It is already over 1 at 0.3 eV, the lowest energy that is looked at, so no onset is given. A clear window, in which it stays under 1 just above the plasmon, is looked for only where the plasmon lies under 5 eV.", "Between 0.5 and 5 eV, a small sphere of it in water absorbs with its most prominent peak at 4.20 eV, where its cross-section for each volume is 41 μm² per μm³ and ε is 0.28 + 9.5i. The sphere's plasmon needs ε₁ near −3.5 and a small ε₂.", "The remaining notes are on the crystal's structure and ground state.", "The crystal lies 27 meV per atom above another structure of this formula, one from OQMD in space group P6_3/mmc."]}, "run_times": {"this_property": ["r²SCAN single point with independent-particle optics (4 atoms, 1,024 k-points, 36 empty bands): 55 s on 4 vCPUs (AMD EPYC)."]}}